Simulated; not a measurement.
{"formula": "CsNa2Fe3(P2O7)2Cl", "space_group": "C2/c", "property": "refractive index and optical absorption", "method": {"name": "r²SCAN+U by independent particles, moved to HSE06's gap, without excitons, local fields, phonons or spin–orbit coupling", "program": "dft", "known_error": "We have no test on magnets, and in our tests on 54 other crystals with direct gaps over 1.2 eV, it missed the refractive index measured below the gap by 3% on average."}, "notes": ["In a magnet one shift for all transitions is crude, and those within an ion's own shell, which colour many such crystals, are missing.", "The onsets share the error of HSE06's gap. In our tests on 44 magnetic insulators of 3d metals, HSE06 missed the measured gap, mostly an edge of absorption, by 0.7 eV on average, and was usually too wide.", "The remaining notes are on the crystal's structure and ground state.", "In our tests on oxides, the gap in r²SCAN with a U missed measured ones by 0.5 eV on average, and was about as often too wide as too narrow.", "r²SCAN+U can choose the wrong magnetic order, or give one to a crystal that really has none."], "structure": {"cell": {"a": 20.914, "b": 5.235, "c": 13.769, "beta": 118.62}, "sites": [["Cs", "4a", 0, 0, 0], ["Na", "8f", 0.221, 0.0349, 0.1517], ["Fe", "4e", 0, 0.5625, 0.25], ["Fe", "8f", 0.1543, 0.0111, 0.8432], ["P", "8f", 0.12, 0.4863, 0.6748], ["P", "8f", 0.1587, 0.4761, 0.4928], ["O", "8f", 0.0416, 0.4966, 0.6519], ["O", "8f", 0.1081, 0.4762, 0.0509], ["O", "8f", 0.119, 0.3714, 0.8859], ["O", "8f", 0.158, 0.1885, 0.4738], ["O", "8f", 0.155, 0.7754, 0.214], ["O", "8f", 0.1685, 0.2979, 0.2457], ["O", "8f", 0.2324, 0.4187, 0.0734], ["Cl", "4e", 0, 0.0375, 0.25]], "relaxed_in": "r²SCAN+U (U = 2.5 eV on Fe)", "starting_structure": "a measured one from the Crystallography Open Database"}, "values": {"refractive_index_at_long_wavelengths": 1.68, "electronic_permittivity": 2.83, "refractive_index_at_589_nm": 1.7, "refractive_index_at_589_nm_by_polarisation": {"along c": 1.68, "perpendicular to the bc plane": 1.7, "along b": 1.71}, "birefringence_at_long_wavelengths": 0.028, "birefringence_at_589_nm": 0.03, "abbe_number": 55, "onset_of_direct_absorption_at_1_per_μm_eV": 5.52, "onset_above_band_gap_eV": 1.28, "onset_of_direct_absorption_at_10_per_μm_eV": 6.07, "direct_absorption_at_589_nm_per_μm": 0, "efficiency_of_an_ideal_solar_cell_0.5_μm_thick_by_direct_absorption_percent": 0.0}, "ground_state": {"method": "r²SCAN+U", "program": "dft", "energy_above_hull_meV_per_atom": 0, "magnetic_order": "antiferromagnetic"}, "notes_on_the_results": {"notes": ["Every transition is moved up by 0.68 eV, which makes the least direct gap 4.24 eV, as in HSE06. That is also its band gap.", "The transition across r²SCAN+U's least direct gap is forbidden or nearly so: its Kane energy 2|p|²/m is under 0.01 eV. The first transition at that point whose mean Kane energy is 1 eV or more lies 3.04 eV higher.", "Direct absorption that is under 1 per μm, but can still matter in a thick piece, begins at the least direct gap of 4.24 eV.", "Some polarisation reaches 1 per μm at 4.39 eV, and each has done so by 5.54 eV. But they don't all reach it at once until 5.75 eV."]}, "run_times": {"this_property": ["HSE06 single point (100 atoms, 8 k-points, spin-polarised): 6.7 min on 32 vCPUs (AMD EPYC).", "r²SCAN+U single point with independent-particle optics (100 atoms, 40 k-points, 718 bands, k·p interpolation between the k-points, spin-polarised): 16 min on 32 vCPUs (AMD EPYC).", "r²SCAN+U single point with independent-particle optics (100 atoms, 40 k-points, 1 k-point for the optics, 226 empty bands, spin-polarised): 38 min on 32 vCPUs (AMD EPYC).", "Together these used 33 vCPU-hours."]}}